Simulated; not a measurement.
{"formula": "ZnSiP", "space_group": "C2/m", "property": "electric field gradients and quadrupole couplings", "method": {"name": "r²SCAN", "program": "dft", "known_error": "These runs use's own PAW data, which differ from the ground state's."}, "notes": ["The gradients are for atoms at rest. Vzz is the tensor's principal value of largest size. A coupling is the size of eQVzz/h, for the isotope's tabulated quadrupole moment Q (Stone, IAEA, INDC(NDS)-0833, 2021)."], "caution": "Some of these results are doubtful; see the notes after them.", "values": {"sites": {"Zn": {"Vzz_1e21_V_per_m2": 14.5, "asymmetry": 0.05, "Vzz_axis": "at 81° to its shortest bond (to P)", "isotope": "67Zn", "quadrupole_coupling_size_MHz": 42.9, "highest_NQR_line_MHz": 12.9}, "Si": {"Vzz_1e21_V_per_m2": 1.57, "asymmetry": 0.08}, "P": {"Vzz_1e21_V_per_m2": 5.51, "asymmetry": 0.12}}}, "structure": {"cell": {"a": 6.875, "b": 3.97, "c": 8.817, "beta": 108}, "sites": [["Zn", "4i", 0.166, 0, 0.3631], ["Si", "4i", 0.3151, 0, 0.955], ["P", "4i", 0.1859, 0, 0.6851]], "relaxed_in": "r²SCAN", "starting_structure": "a calculated one from the Alexandria database"}, "ground_state": {"method": "r²SCAN", "program": "dft", "energy_above_hull_meV_per_atom": 67, "magnetic_order": "none"}, "notes_on_the_results": {"notes": ["At Si and P, a coarser mesh of k-points may change the gradient by up to a quarter, or by 0.04 × 10²¹ V/m² where it is small.", "The remaining notes are on the crystal's structure and ground state.", "The ground state's bands, in r²SCAN, touch or overlap only slightly, and that functional can close a real gap."]}, "run_times": {"this_property": ["r²SCAN single point with electric field gradients (6 atoms, 3,600 k-points): 87 s on 4 vCPUs (Intel Xeon).", "r²SCAN single point with electric field gradients on a coarser k-mesh as a check (6 atoms, 1,792 k-points): 23 s on 4 vCPUs (Intel Xeon).", "Together these used 7.3 vCPU-minutes."]}}